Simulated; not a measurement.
{"formula": "Mg3IrSn3", "space_group": "P6_3/mmc", "property": "plasma frequency and Fermi velocity", "method": {"name": "r²SCAN", "program": "The DFT code and BoltzTraP2 26.3.1", "known_error": "In our tests on 28 metals, its plasma frequencies missed the measured ones by 13% in the median and were mostly too high, most of all in the magnets Fe and FeSn, at 1.7 and 2.6 times the measured."}, "notes": ["BoltzTraP2 interpolated the bands from 405 irreducible k-points. The sums over the Fermi surface are at 300 K, without spin–orbit coupling. The plasma frequency is Drude's, unscreened. All electrons are taken to have one mean free path λ, which isn't calculated. Correlations that make electrons heavier are left out.", "The remaining notes are on the crystal's structure and ground state.", "r²SCAN puts grey tin, the reference for Sn, about 0.1 eV per atom too far below white tin, the metal (against the real difference in Mehl et al., arXiv:2010.07168). So a metal's formation energy can be about 0.1 eV too high for each Sn atom, as our fit to measured intermetallics also finds, with a wide scatter. That changes its energy above the hull only where elemental Sn is a competing phase."], "values": {"plasma_frequency_eV": 3.68, "rms_fermi_velocity_1e5_m_per_s": 6.92, "resistivity_times_mean_free_path_1e-16_ohm_m2": 26.8, "lowest_plasma_frequency_eV": 3.09, "highest_plasma_frequency_eV": 4.64, "resistivity_times_mean_free_path_along_best_axis_1e-16_ohm_m2": 18.1, "resistivity_times_mean_free_path_along_worst_axis_1e-16_ohm_m2": 35.2}, "structure": {"cell": {"a": 8.781, "c": 4.471}, "sites": [["Mg", "6h", 0.5579, 0.1158, 0.25], ["Ir", "2c", "1/3", "2/3", 0.25], ["Sn", "6h", 0.1526, 0.3052, 0.25]], "relaxed_in": "r²SCAN", "starting_structure": "a calculated one from the Alexandria database"}, "ground_state": {"method": "r²SCAN", "program": "dft", "energy_above_hull_meV_per_atom": 94, "magnetic_order": "none"}, "notes_on_the_results": {"notes": ["The plasma frequency is 3.09 eV in the ab plane and 4.64 along c, with a root mean square of 3.68. On their own k-mesh, these sums have 0.23 states per eV and atom at the Fermi level.", "The resistivity times λ is 35.2 × 10⁻¹⁶ Ω m² in the ab plane and 18.1 along c, with a harmonic mean of 26.8."]}, "run_times": {"this_property": ["r²SCAN single point with band energies, 7 runs (14 atoms, 225 k-points): from 8 s (bands at 36 k-points) to 81 s (bands at 320 k-points) on 16 vCPUs (AMD EPYC), summing to 3.1 min.", "BoltzTraP2, band interpolation and Boltzmann transport, 4 runs (14 atoms, 8 bands): from 5 s (80 irreducible k-points) to 6 s (405 irreducible k-points) on 4 vCPUs (Intel Xeon), summing to 23 s.", "Together these used 51 vCPU-minutes."]}}